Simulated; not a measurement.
{"film": "amorphous InGaZnO₄ of low density (5.24 g/cm³)", "defect": "an oxygen vacancy", "method": "Plane-wave PAW DFT in VASP 6.6.1, with the potentials In_d, Ga_d_GW, Zn, O and H, at 450 eV, in a periodic amorphous cell of about 72 metal atoms, made self-consistent at the one k-point (¼, ¼, ¼). Each run begins with a rough one in PBEsol, which in a charged cell gives a BRMIX warning, as it starts from neutral atoms. Every run is a single point at a structure that r²SCAN relaxed in our DFT code, in a cell that a learned potential had quenched. A defect's structure is a minimum from a search about one site. It needn't be the lowest there, nor its charge the stable one. The cell has one defect for about 100 O, and a uniform background cancels any charge. Its O are matched to the perfect film's by the least movement, which also names any vacant site, and a distance from the defect is from the nearest of that site and its H. r²SCAN and LAK are meta-GGAs, and HSE06 is a screened hybrid. A shift is a core electron's binding energy, as XPS sees it, less its element's mean in the perfect cell. An initial-state shift has no hole, and is that of the depth of r²SCAN's 1s level, for the metals too. A shift with the hole comes from the cost in total energy of taking an electron from one atom's O 1s, In 3d, Ga 2p or Zn 2p shell and out of the cell, while the valence electrons relax, without spin, and the atoms and the other core electrons are held. That cost less the 1s level's depth is set against its mean over eight O, or two atoms of that metal, drawn at random from the perfect cell, and the difference is added to the initial-state shift. A defect's cell is aligned with the perfect one on the levels of the half of the atoms that lie furthest from the defect. The atoms described are any hydroxyl's O, the nearest metal to any H on metal and, where electrons are trapped, the nearby metal or pair of metals whose spheres gain most s electrons in r²SCAN. Beside an H, those must also match the metals that hold the electrons in our DFT code. If that leaves no O or no metal, the most changed one is added, which is that within 4 Å whose 1s level the defect moves most, up or down. In, Ga and Zn count as bonded to O within 2.65, 2.35 and 2.5 Å, and to H within 2.45, 2.2 and 2.25, and H to O within 1.3.", "film's_making": "The film is modelled by 8 cubic, periodic and stoichiometric cells of 168 atoms, with no surface and no hydrogen of their own. A learned potential cooled each from a melt, at 10 K/ps from 1,900 to 700 K, in a swollen box that it then released, which left it less dense, with wider voids. r²SCAN relaxed the cells to zero pressure, though a cube keeps a shear stress of about 1 GPa, and aged them: it put a vacancy (neutral, and +2) or a proton at each O, or a hydride beside each metal atom, relaxed, undid that and relaxed again, and kept any form that was over 0.04 eV lower with no O–O or metal–metal bond. A wider search can still find lower ones. A sputtered or ALD film isn't made so, and its structure may differ.", "known_errors": "An initial-state shift can have the wrong sign beside a defect: in our first 450 or so defects, r²SCAN's hole added 0.4 to 1.0 eV at a hydroxyl, and took 0.3 to 1.0 eV from a metal with trapped electrons, 0.2 ± 0.1 from a hydride's metal and 0.1 ± 0.2 from an O beside a vacancy. Beside a charged defect that was alone, with no free carriers, the shifts would be roughly 0.2 eV higher for each positive charge and lower for each negative one, which can be 100% of them, and that isn't added. The few drawn atoms leave the zero of the shifts with a hole unsure by about 0.04 eV, or 8% of a shift of 0.5 eV. In five defects' cells, a cutoff of 600 eV or four k-points moved r²SCAN's shifts by at most 0.01 eV, or 2% of their mean size. Between gases, such shifts were within about 5% of those of PySCF with all electrons, though each metal had only two or three gases. No larger cell was tried, and no second code has repeated a film.", "lab_check": "Against hydroxyls' measured O 1s shifts in eight crystalline hydroxides and oxyhydroxides, r²SCAN's were 14% (0.16 eV) off on average, mostly too small, which passes our bar of 25%. LAK's and HSE06's were 12% off. In amorphous InGaZnO₄, ZnGa₂O₄ and ZnAl₂O₄, seven separations of O 1s from a metal's line, less the same in that metal's own oxide, were 92% (0.23 eV) off in r²SCAN, which misses that bar, though the sources themselves scatter by 0.1 to 0.3 eV. The shifts of metal–metal bonds in GaSe and InSe had the right sign and were 33% too small, but are too few for a test. No shift at a vacancy or a hydride was checked.", "series": "XPS shifts: oxygen vacancies in amorphous InGaZnO₄ of low density (5.24 g/cm³)", "cell": {"name": "cell 2, site 98", "atoms_with_no_defect": "In24 Ga24 Zn24 O96", "side_Å": 13.11, "film's_density_g/cm³": 5.24}, "charge": "0", "metals_about_the_vacant_site_in_the_perfect_film": "InGaZn", "atoms_within_4_Å_of_the_defect_or_described_below,_by_their_numbers_in_this_cell,_xyz_in_Å": "the vacant site: 0.00 0.00 0.00; Ga 44: 1.11 -0.24 -1.01; In 11: 0.33 -1.39 1.31; O 94: 0.58 0.32 -2.71; O 160: -0.13 0.20 2.81; O 82: 2.82 0.58 -0.78; Zn 49: -1.79 2.42 0.23; O 93: -2.59 -0.59 1.79; O 139: 1.98 -1.79 -1.88; Zn 55: 0.34 2.16 2.56; O 118: -3.26 1.36 -0.10; O 145: 1.00 -3.34 0.63; O 146: -1.86 -3.08 0.20; Zn 59: 0.50 -1.66 -3.22; O 80: 2.21 -1.49 2.54; O 92: 2.24 2.25 2.00; O 111: -0.78 3.62 -0.95; O 143: -1.18 -2.50 -2.65; O 110: -1.05 3.24 1.78; O 148: -1.04 -2.69 2.69; Ga 33: -1.97 0.15 3.43; Ga 37: -2.63 -2.44 1.75", "atoms": [{"line": "O 1s of atom 118", "is": "the most changed O within 4 Å", "neighbours_(and_how_many_O_each_metal_has)": "Zn at 1.85 Å (3 O), Ga at 1.90 Å (5 O), Ga at 1.95 Å (4 O)", "from_the_defect_Å": 3.53, "in_the_perfect_film": "Ga at 1.88 Å (4 O), Ga at 1.90 Å (4 O), Zn at 1.98 Å (4 O)", "moved_from_there_Å": 0.16, "initial-state_shift_in_r²SCAN_eV": 0.47, "of_which_the_change_from_the_perfect_film_eV": 0.47, "shift_with_the_hole_eV": {"r²SCAN": 0.56, "LAK": 0.57, "HSE06": 0.57}}, {"line": "Ga 2p of atom 44", "is": "a metal with a share of the trapped electrons", "neighbours": "O at 1.87, 1.91 and 1.98 Å; nearest metal In at 2.70 Å", "from_the_defect_Å": 1.52, "in_the_perfect_film": "O at 1.81, 1.81, 1.87 and 1.91 Å; nearest metal Zn at 2.72 Å", "moved_from_there_Å": 0.4, "s_electrons_gained_in_r²SCAN": 0.1, "initial-state_shift_in_r²SCAN_eV": 0.36, "of_which_the_change_from_the_perfect_film_eV": 0.31, "shift_with_the_hole_eV": {"r²SCAN": -0.11, "LAK": -0.13, "HSE06": -0.09}}, {"line": "In 3d of atom 11", "is": "a metal with a share of the trapped electrons", "neighbours": "O at 2.17, 2.23, 2.25 and 2.35 Å; nearest metal Ga at 2.70 Å", "from_the_defect_Å": 1.94, "in_the_perfect_film": "O at 2.11, 2.13, 2.17, 2.24 and 2.25 Å; nearest metal Zn at 2.94 Å", "moved_from_there_Å": 0.26, "s_electrons_gained_in_r²SCAN": 0.1, "initial-state_shift_in_r²SCAN_eV": 0.63, "of_which_the_change_from_the_perfect_film_eV": 0.19, "shift_with_the_hole_eV": {"r²SCAN": 0.2, "LAK": 0.22, "HSE06": 0.14}}], "other_atoms_within_4_Å": {"columns": "the atom (and its neighbours), its distance from the defect in Å, its initial-state shift in r²SCAN, and the change in that from the perfect film, in eV", "rows": ["O 94 (Ga2Zn) 2.78 -0.02 0.17", "O 160 (InGaZn2) 2.82 0.37 0.10", "O 82 (InGa2Zn) 2.98 0.34 -0.13", "Zn 49 (3 O, was 4 O) 3.02 0.99 1.01", "O 93 (Ga3) 3.21 0.27 0.02", "O 139 (In2GaZn) 3.26 0.08 -0.13", "Zn 55 (4 O) 3.37 0.04 0.13", "O 145 (In4) 3.54 -0.20 -0.02", "O 146 (In2Ga) 3.60 0.24 -0.10", "Zn 59 (4 O, was 5 O) 3.66 -0.17 -0.14", "O 80 (In3Zn) 3.68 -0.29 -0.01", "O 92 (InZn3) 3.75 0.10 0.00", "O 111 (In2Zn2) 3.82 -0.05 0.06", "O 143 (In2Zn) 3.83 -0.76 -0.02", "O 110 (InZn2) 3.84 0.07 0.44", "O 148 (InGa2) 3.94 0.01 -0.09", "Ga 33 (5 O) 3.96 0.17 0.08", "Ga 37 (4 O) 3.99 -0.07 -0.07"]}, "initial-state_shifts_in_r²SCAN_of_the_cell's_95_O": {"mean_change_from_the_perfect_film_of_the_14_within_4_Å_eV": 0.05, "greatest_eV": {"here": 1.12, "at_the_same_sites_in_the_perfect_film": 0.97}, "number_over_+0.8_eV": {"here": 1, "at_the_same_sites_in_the_perfect_film": 1}}, "mean_seconds_for_one_hole_on_16_vCPUs,_with_the_last_two_starting_from_r²SCAN's_orbitals": {"the start in PBEsol": 229, "r²SCAN": 409, "LAK": 526, "HSE06": 2599}, "run_times": ["r²SCAN ground state, with core levels and field gradients, in VASP, 2 runs (167 to 168 atoms): 423 to 1,088 s each on 16 vCPUs (AMD EPYC).", "single points with a core hole in r²SCAN, then LAK, then HSE06, in VASP, 3 runs (167 atoms): 3,223 to 4,692 s each on 16 vCPUs (Intel Xeon).", "LAK ground state, with core levels and field gradients, in VASP (167 atoms): 722 s on 16 vCPUs (AMD EPYC).", "HSE06 ground state, with core levels and field gradients, in VASP (167 atoms): 3,039 s on 16 vCPUs (AMD EPYC)."]}